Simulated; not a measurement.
{"material": "amorphous Sn₆₄Zn₃₆ oxide", "nominal_atomic_percent": {"O": 62.12, "Sn": 24.24, "Zn": 13.64}, "how_its_cells_were_made": "The learned potential PET-MAD-S 1.6 cooled 6 melts of about 99 atoms (starting temperature 3200 to 4000 K) at 72 to 210 K/ps, with its pressure corrected to DFT's, to 45% of their starting temperature, and then to 300 K in a few ps. VASP, in r²SCAN+rVV10 without spin, then relaxed each glass's atoms and volume at 0 K. Springs kept the hot anions from pairing. So fast a quench leaves more disorder than a real glass has, and the composition may really crystallise or unmix.", "cell": "Number 5 of 6. One cell's values scatter about the glass's.", "atoms_in_the_cell": {"O": 62, "Sn": 24, "Zn": 14}, "structure": {"method": "A learned potential's quench, last relaxed in r²SCAN+rVV10 by our DFT code.", "cubic_cell_side_angstrom": 10.853, "positions_angstrom": {"O": [[4.07, 5.2, 3.55], [9.12, 5.57, 2.88], [5.49, 1.37, 5.19], [5.32, 9.55, 4.19], [1.95, 8.38, 6.0], [4.44, 6.59, 0.87], [9.08, 7.94, 6.09], [10.56, 2.1, 0.92], [0.06, 10.06, 10.65], [0.15, 7.7, 3.71], [8.34, 9.28, 9.25], [8.22, 8.15, 3.47], [2.81, 10.59, 4.53], [3.4, 2.18, 3.0], [4.64, 7.1, 5.97], [6.72, 5.62, 3.83], [7.88, 2.65, 3.1], [4.48, 4.12, 10.45], [3.42, 7.11, 8.49], [6.97, 3.34, 6.09], [6.09, 0.62, 2.68], [9.32, 4.95, 5.47], [5.26, 9.67, 9.36], [0.69, 6.53, 7.08], [5.36, 4.35, 7.99], [8.26, 10.81, 1.73], [6.0, 8.61, 1.57], [4.14, 3.81, 5.68], [1.13, 0.13, 2.06], [8.14, 3.2, 0.64], [1.33, 4.91, 4.95], [9.51, 2.04, 5.42], [8.59, 0.91, 9.99], [10.37, 4.59, 10.28], [2.29, 4.15, 1.87], [0.87, 7.08, 9.54], [6.68, 8.82, 7.0], [2.09, 8.49, 0.89], [5.8, 3.55, 1.91], [6.22, 0.93, 7.64], [5.96, 1.28, 10.6], [1.54, 2.35, 6.18], [9.02, 6.1, 8.49], [2.03, 4.24, 8.7], [0.95, 2.61, 3.71], [6.43, 7.05, 9.08], [3.7, 1.85, 8.25], [4.26, 9.66, 6.84], [8.82, 0.14, 7.29], [7.83, 10.63, 4.77], [9.39, 7.57, 0.57], [0.0, 10.42, 4.52], [7.15, 6.05, 6.4], [2.35, 9.83, 9.15], [0.03, 9.42, 7.6], [10.28, 3.86, 7.51], [0.1, 1.63, 8.98], [2.55, 1.53, 0.12], [2.98, 8.01, 3.43], [7.93, 3.52, 8.91], [3.78, 10.34, 1.65], [7.2, 5.58, 0.44]], "Sn": [[7.1, 1.68, 1.37], [0.38, 5.34, 8.6], [2.1, 10.41, 0.27], [4.2, 4.72, 1.52], [2.71, 3.79, 4.12], [4.3, 0.5, 3.47], [7.57, 4.53, 2.21], [3.94, 8.32, 1.74], [8.07, 7.74, 7.92], [5.19, 2.58, 6.99], [3.67, 8.73, 5.15], [1.5, 2.25, 1.77], [10.82, 3.51, 5.51], [8.39, 6.53, 4.65], [7.64, 1.83, 4.87], [5.36, 5.39, 5.28], [7.07, 9.65, 2.96], [9.58, 9.89, 5.86], [8.31, 4.49, 7.22], [10.02, 10.66, 8.92], [6.91, 10.84, 9.25], [9.58, 2.76, 10.06], [5.06, 8.09, 7.98], [1.62, 8.14, 7.99]], "Zn": [[1.22, 9.3, 3.38], [1.69, 2.42, 8.13], [4.22, 2.19, 10.21], [6.34, 7.31, 0.19], [10.1, 0.21, 1.38], [9.83, 7.33, 2.34], [6.11, 10.43, 6.08], [6.39, 4.39, 9.8], [3.7, 5.13, 8.77], [1.27, 0.91, 4.96], [0.31, 8.06, 0.17], [0.93, 6.82, 5.19], [3.83, 10.79, 8.37], [9.0, 5.93, 10.58]]}}, "density": {"method": "The volume that VASP's r²SCAN+rVV10 gave after the learned potential's quench.", "known_error": "It was 4% from the measured density (root mean square) in 45 oxide glasses and dense films.", "g_per_cm3": 6.18}, "thermal_conductivity": {"method": "Calculated by the harmonic theory of Allen and Feldman, in r²SCAN+rVV10 without spin, by our plane-wave PAW DFT code. That relaxed the cell's atoms again at its volume, to 0.003 eV/Å, and found its force constants by perturbation theory, at 500 eV and Γ. They were interpolated to 4×4×4 wavevectors, with the long-ranged forces of the Born charges. A mode's diffusivity sums its couplings to the others by the heat flux, and we gave that sum's delta function a Gaussian's standard deviation of 1 meV, which is four spacings of the lower half of the modes. The modes have Bose–Einstein statistics, and the structure is frozen at every temperature. Anharmonicity, the long free paths of sound waves, any electrons' heat and a film's interfaces are left out.", "known_error": "It usually reads low, and it failed its check on films. For about 55 bulk oxide glasses at room temperature, it gave a median 0.8 of the measured value, and 0.65 to 1.1 for eight in ten. About a quarter of those were measured as diffusivities, which we multiplied by our own heat capacities. For 19 oxide and nitride films the median was 0.8 too, but that range was 0.5 to 1.6, and it predicted the changes between one laboratory's films no better than assuming none. In–Zn and In–Ga–Zn oxides read 0.45 to 0.75, and no oxide of Hf or Zr could be checked. Other temperatures are nearly unchecked, and the cold values can be much lower still, as Si₃N₄'s was at 100 K.", "at_300_k_w_per_m_k": 0.757, "along_x_y_and_z_at_300_k_w_per_m_k": [0.776, 0.772, 0.724], "by_temperature_w_per_m_k": {"100 K": 0.423, "150 K": 0.557, "200 K": 0.649, "250 K": 0.713, "300 K": 0.757, "400 K": 0.812, "500 K": 0.842, "600 K": 0.86}}, "dielectric_response": {"method": "Perturbation theory in r²SCAN+rVV10 by our DFT code, on a shifted 2×2×2 mesh, with the ions' part from the harmonic modes at Γ. One soft mode can dominate that part in a cell.", "known_error": "These weren't themselves checked against measurements. In 356 oxide cells both constants were a median 2% above those of a method in VASP, whose static constant erred by about 25% against measured oxides. That one was 1.6 to 1.8 times too high for five of nine films with much La or Zr, and only 0.4 to 0.6 of the four highest measured constants, those of Nb₂O₅, SrTa₂O₆, LaLuO₃ and a bismuth borate.", "electronic_dielectric_constant": 4.22, "static_dielectric_constant": 14.0, "mean_born_charges_e": {"O": -2.05, "Sn": 4.03, "Zn": 2.18}}, "notes_on_the_results": {"remarks": ["1 of the 6 melts showed Bragg peaks at first, and ended amorphous only when cooled again, faster."]}, "run_times": ["r²SCAN+rVV10 relaxation, perturbation theory with a field and Allen–Feldman sums in our DFT code (100 atoms): 632 s on 16 vCPUs (AMD EPYC)."]}